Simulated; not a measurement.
{"formula": "Zn4P6ON12", "space_group": "I-43m", "property": "point defect", "of": {"defect": "F on O's site"}, "method": {"name": "HSE06 supercell at one k-point, with the atoms held where r²SCAN left them after a search in PBEsol, and corrected for its size", "program": "VASP 6.6.1, with our DFT code for the band gap and the permittivities, and pydefect 0.10.1 for the correction", "known_error": "Twenty donors' levels were 0.13 eV from measured ones on average, but the eight deeper than 0.1 eV were 0.3 off and the worst 1.2."}, "notes": ["Charges from +1 to −1 were calculated, in a supercell of 92 atoms whose images lie 11.3 Å apart. There, at one mean-value k-point, away from Γ, VASP relaxed twelve defect structures with PBEsol, and then, with r²SCAN, the best at each charge that the defect held. A relaxation stops, often at its first step in the second functional, once it is predicted to gain under 4 meV more in the first or 8 meV in the second, and that gain is counted. One that runs out of steps may have up to 50 meV left. The size correction (after Kumagai and Oba) uses a static permittivity of 8.6.", "Only the nearest neighbours are listed, so longer bonds may be left out.", "The remaining notes are on the crystal's structure and ground state.", "The gap in r²SCAN is typically 20 to 30% too narrow, by our tests."], "caution": "Some of these results are doubtful; see the notes after them.", "values": {"host_band_gap_eV": 4.64, "stable_charges": [1, -1], "transition_levels": [{"charges": "+1/-1", "above_valence_band_eV": 3.28, "below_conduction_band_eV": 1.36}]}, "structure": {"cell": {"a": 8.023}, "sites": [["Zn", "8c", 0.1483, 0.1483, 0.1483], ["P", "12d", 0.25, 0.5, 0], ["O", "2a", 0, 0, 0], ["N", "24g", 0.1374, 0.1374, 0.4015]], "relaxed_in": "r²SCAN", "starting_structure": "a calculated one from the Materials Project"}, "ground_state": {"method": "r²SCAN", "program": "our DFT code", "energy_above_hull_meV_per_atom": 0, "magnetic_order": "none"}, "notes_on_the_results": {"notes": ["VASP then ran HSE06 on three of the defect's structures and on the perfect cell, with the atoms held. Those are the states that were stable in r²SCAN or might become so, and the hybrid hasn't tested any other charge. The valence-band top is the perfect cell's highest level, moved by r²SCAN's step from its k-point to the true top, and the gap of 4.6 eV is HSE06's by our DFT code.", "As the Fermi level rises through the gap, the defect's charge goes from +1 to −1. (+1/−1) lies 3.28 eV above the valence-band top and 1.36 eV below the conduction-band bottom. It takes more than one electron at once (negative U), and there the charge 0 lies 0.12 eV higher.", "Counting from the valence-band top, the study from r²SCAN's energies, in the same gap, has (+1/−1) at 3.14 eV.", "At a charge of +1, it has 3 Zn at 2.17 Å, where O had 4 Zn at 2.06 Å (of which 1 Zn is now 2.99 Å away), and lies 0.4 Å off the site. At a charge of −1, it has 3 Zn at 2.05 to 2.09 Å, where O had 4 Zn at 2.06 Å (of which 1 Zn is now 3.18 Å away), and lies 1.4 Å off the site.", "HSE06 often makes so wide a gap too narrow, by a few tenths of an eV or, in the widest, by over 2 eV, so levels may lie further from one edge or both than is given, and one just inside the true gap may be missed."]}, "run_times": {"this_property": ["Our DFT code, r²SCAN single point (23 atoms, 32 k-points): 6 s on 4 vCPUs (Intel Xeon 6975P-C).", "Our DFT code, HSE06 single point with band energies (23 atoms, 3×3×3 k-mesh, bands at 4 k-points): 37 s on 16 vCPUs (AMD EPYC).", "Our DFT code, r²SCAN single point with band energies (23 atoms, 5×5×5 k-mesh, bands at 4 k-points): 12 s on 4 vCPUs (Intel Xeon 6975P-C).", "Our DFT code, r²SCAN DFPT Γ-point phonons, permittivity and Born charges with their ground state (23 atoms, 32 k-points, further k-points of its own for the field's response): 49 s on 16 vCPUs (AMD EPYC).", "pydefect, finite-size charge corrections, 12 runs: 2 to 3 s each on 4 vCPUs, summing to 26 s.", "Its runs, timed or not, include those on the perfect crystal, and the semilocal search for the defect's structures."]}}